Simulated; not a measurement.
{"formula": "ScNiRhAu", "space_group": "Pmmm", "property": "electric field gradients and quadrupole couplings", "method": {"name": "r²SCAN", "program": "our DFT code", "known_error": "These runs use our DFT code's usual PAW data, as the ground state did."}, "notes": ["The gradients are for atoms at rest. Vzz is the tensor's principal value of largest size. A coupling is the size of eQVzz/h, for the isotope's tabulated quadrupole moment Q (Stone, IAEA, INDC(NDS)-0833, 2021).", "Spin–orbit coupling is left out, which can move the gradients at and beside Au. In our tests it moved some heavy elements' by next to nothing, and Bi's in Bi₂Se₃ by over half.", "The gradients are those of the magnetic state, whose order, uneven filling of the orbitals or slight distortion can give a site a gradient or an asymmetry that the structure's symmetry forbids. Where it makes a site's atoms differ, the largest is given. An NQR line leaves out the hyperfine field of that order, which would split it.", "The remaining notes are on the crystal's structure and ground state.", "r²SCAN can give a metal moments that are too large, or that the real one lacks, and can choose the wrong order."], "caution": "Some of these results are doubtful; see the notes after them.", "structure": {"cell": {"a": 3.779, "b": 3.829, "c": 4.12}, "sites": [["Sc", "1a", 0, 0, 0], ["Ni", "1d", 0.5, 0, 0.5], ["Rh", "1f", 0.5, 0.5, 0], ["Au", "1g", 0, 0.5, 0.5]], "relaxed_in": "r²SCAN", "starting_structure": "a calculated one from the Alexandria database"}, "values": {"sites": {"Sc": {"Vzz_1e21_V_per_m2": 0.82, "asymmetry": 0.78, "isotope": "45Sc", "quadrupole_coupling_size_MHz": 4.35, "highest_NQR_line_MHz": 0.872}, "Ni": {"Vzz_1e21_V_per_m2": -1.87, "asymmetry": 0.4, "isotope": "61Ni", "quadrupole_coupling_size_MHz": 7.32, "highest_NQR_line_MHz": 3.76}, "Rh": {"Vzz_1e21_V_per_m2": -7.11, "asymmetry": 0.29}, "Au": {"Vzz_1e21_V_per_m2": 12.3, "asymmetry": 0.68, "Vzz_axis": "along b", "isotope": "197Au", "quadrupole_coupling_size_MHz": 163, "highest_NQR_line_MHz": 87.5}}}, "ground_state": {"method": "r²SCAN", "program": "our DFT code", "energy_above_hull_meV_per_atom": 23, "magnetic_order": "ferromagnetic"}, "repeats": [{"of": "a calculation of field gradients", "report": ["Electric field gradients at Au, by VASP in r²SCAN, for the crystal at rest. Vzz is the tensor's principal value of largest size, in 10²¹ V/m², and η its asymmetry. C_Q is the size of eQVzz/h, for ¹⁹⁷Au, which has spin 3/2 and Q = +547 mb. Every atom is held where it was in our DFT code's calculation of the field gradients.", "Au: Vzz = +12.2 along b and η = 0.63, so ¹⁹⁷Au has C_Q = 161 MHz and its NQR line at 85.5 MHz.", "Vzz at other sites: Sc +0.87, Ni −1.75, Rh −6.91.", "Spin–orbit coupling is left out, which can move the gradients at and beside Au.", "The number of sites follows from the structure, which the repeat holds, so it isn't checked.", "In our repeats of about 150 crystals, VASP's gradients of over 10²¹ V/m² at Os to Hg differed in size from those of our DFT code by a median 19%, and were the larger four times in five."]}], "notes_on_the_results": {"notes": ["By Löwdin's projections in our DFT code, Au's d orbitals hold 9.57 electrons, and dxy + dx²−y² − (dxz + dyz)/2 − dz² is 0.00, with z along the axis of Vzz. These counts move charge from anions to cations, so they compare only between sites with like neighbours, and to about 0.03 electron. A positive imbalance makes Vzz more positive, but uneven p orbitals, which aren't counted, often outweigh it.", "The gradient at Au is less sure than the known error says. Those of linear gold(I) were 11 to 38% too small, and those of square-planar gold(III) up to 1.9 mm/s off, most of all where the measured one is near zero.", "The gradient at Ni is less sure than the known error says. In our repeats of gradients over 0.3 × 10²¹ V/m² that passed our other checks, our DFT code's and VASP's sizes differed by over a quarter at 17 of 48 sites of Ni, against 4% of the sites of most other elements.", "At Sc, Ni and Rh, a coarser mesh of k-points may change the gradient by up to a quarter, or by 0.04 × 10²¹ V/m² where it is small."]}, "run_times": {"this_property": ["Our DFT code, r²SCAN single point with electric field gradients (4 atoms, 16,758 k-points, spin-polarised): 3.1 min on 16 vCPUs (Intel Xeon).", "Our DFT code, r²SCAN single point with electric field gradients on a coarser k-mesh as a check (4 atoms, 6,300 k-points, spin-polarised): 44 s on 16 vCPUs (Intel Xeon).", "Our DFT code, r²SCAN single point (4 atoms, 4,050 k-points, spin-polarised): 45 s on 16 vCPUs (AMD EPYC).", "Together these used 74 vCPU-minutes."]}}